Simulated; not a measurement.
{"property": "adsorption energy", "adsorbate": "Cl2", "adsorbate_name": "chlorine", "adsorbate_formula": "Cl2", "surface": "bare Pd(111)", "series": ["Adsorption of chlorinating gases on bare Pd(111), changing the gas", "Adsorption of Cl2 on the close-packed faces of bare metals, changing the metal"], "definition": "The energy of the slab with one adsorbate, less those of the relaxed clean slab and the free adsorbate, so that a negative one means binding. It has no zero-point, thermal or spin–orbit term.", "method": "Plane-wave PAW DFT, with a dipole correction and Gaussian smearing of 0.2 eV, extrapolated to none. r²SCAN+rVV10 relaxed the slabs at a cutoff of 570 eV with a shifted 2×2 mesh, and their energies are single points with a shifted 3×3 mesh. rev-vdW-DF2, vdW-DF2 and RPBE each relaxed the lowest structure and its references again, with no search of its own (so a looser form may be lower in it) and with the slab scaled to its own lattice, at 510 eV (570 for vdW-DF2). The free adsorbate is in a box, at Γ with 0.01 eV of smearing. The DFT code's cutoffs are the middle of a smooth edge, and its single points have its search for lower electronic states. The slab's runs have no spin, though r²SCAN+rVV10 would lower the clean one's free energy at this smearing by 0.43 eV by making it magnetic, which is probably an artefact.", "slab": "The slab was cut from the bulk crystal, with 4 atomic layers. The lowest 2 are held at the bulk's places. Its cell has 64 Pd, and one adsorbate on one side, which is 0.95 per nm².", "search": "The learned potential PET-MAD with D3 and another learned potential proposed poses from 208 starts and 24 further moves. DFT took a few steps in 7 trials, and went on to relax 3. The search was for the whole molecule, and didn't look for its reactions, whose products may lie much lower. Starts were put in contact, so a barrier may lie between the gas and a structure here.", "known_errors": "Against 21 measured energies of atoms, CH₃, CO and NO on late transition metals, most at a higher coverage than ours, r²SCAN+rVV10 failed our check. It missed them by 0.55 eV on average (23% of their mean), always binding too strongly, and changes between like cases by 0.14 eV (38%). The other methods' errors in the energies were 20% in rev-vdW-DF2, 8% in vdW-DF2 and 8% in RPBE. For CO and NO alone r²SCAN+rVV10's error was 51%, and it put CO on another site on 4 of 5 metals where it is measured on top. None of those adsorbates had Cl. Against the RPA on its own structures, on Cu, Ru, Mo and TiN, r²SCAN+rVV10 bound molecules more strongly by 0.42 eV on average (44%, in 38 cases), and atoms and radicals by 0.45 eV (12%, in 17). rev-vdW-DF2 did so by 21% and 13%. In 70 random cases, two searches that were at least as thorough as this one differed by over 0.05 eV in five (by up to 1.2 eV, or about 50%), and in a sixth only one of them found a minimum with the molecule whole. So a lower structure is missed in a few per cent or more. In 25 cases, 1.3 to 2 times the area moved the energy by 0.02 eV on average (1%), and 0.19 at most. On ten metallic faces two more held layers moved CO's and O's energies by 0.06 eV on average (2%), and by 0.13 at most.", "outcome": "No start stayed whole when DFT relaxed it, even one that began with no bond to the surface, so there is no value for the whole adsorbate. The rest is for the lowest product of those starts or of the same at other sites, which needn't be the lowest that there is.", "energy_of_that_product_eV": {"r²SCAN+rVV10": -4.22, "rev-vdW-DF2": -3.65, "vdW-DF2": -3.16, "RPBE": -2.78}, "agreement": "The 4 functionals agree on the sign. They span 1.44 eV, or 34% of r²SCAN+rVV10's value.", "in_r²SCAN+rVV10": {"geometry": {"about": "A bond here is a distance within 0.4 Å of the sum of two covalent radii, or 0.3 Å with H.", "binding": "It is split into 2 × Cl (bonded to the surface's Pd). Within the adsorbate 1 Cl–Cl bond opened.", "bonds_to_the_surface": {"adsorbate Cl to surface Pd": {"ang": [2.42, 2.43, 2.43, 2.43, 2.43, 2.44], "bond_index_ICOBI": [0.24, 0.24, 0.24, 0.24, 0.23, 0.24]}}, "height_of_its_lowest_Cl_over_the_outermost_Pd_ang": 1.78, "largest_move_in_the_slab_but_for_H_ang": {"Pd": 0.08}, "shortest_distance_to_its_periodic_images_ang": 7.25}, "rVV10's_term_within_the_whole_eV": -0.38, "bader_charges_e": {"net_on_the_adsorbate's_atoms": -0.8, "at_its_closest_bonds_before_and_after": {"adsorbate Cl": [0.0, -0.4], "surface Pd": [-0.03, 0.09]}}, "dipole_of_the_free_adsorbate_debye": 0.0, "work_function_clean_and_covered_eV": [5.33, 5.45], "d_band_centre_of_the_clean_site_from_the_fermi_level_eV": {"Pd": -1.82}, "structure": {"about": "In Å, from the slab's nearest atom, with z along the outward normal.", "cell_ang": [[11.004, 0.0, 0.0], [-5.502, 9.529, 0.0], [0.0, 0.0, 24.0]], "adsorbate": ["Cl -1.45 -5.61 1.78", "Cl -1.43 -0.82 1.77"], "nearest_atoms_of_the_slab": ["Pd 0.00 0.00 0.00", "Pd -1.44 -7.26 0.00", "Pd -2.88 0.00 0.01", "Pd -2.90 -4.79 0.00", "Pd -1.44 -2.47 -0.02", "Pd 0.01 -4.79 0.01", "Pd -4.20 -7.18 -0.03", "Pd 1.31 -7.18 -0.02", "Pd -1.44 2.37 -0.02", "Pd 1.35 -2.42 -0.02", "Pd -4.24 -2.42 -0.02"]}}, "as_the_other_functionals_relaxed_it": {"rev-vdW-DF2": {"lattice_longer_by_percent": 0.6, "bond_from_its_Cl_to_Pd_ang": 2.44}, "vdW-DF2": {"lattice_longer_by_percent": 5.1, "bond_from_its_Cl_to_Pd_ang": 2.55}, "RPBE": {"lattice_longer_by_percent": 2.3, "bond_from_its_Cl_to_Pd_ang": 2.48}}, "orbital_levels_from_the_vacuum_eV": {"about": "An empty level within 1.2 eV of the vacuum is left out.", "r²SCAN+rVV10": {"free_adsorbate": {"highest_filled": -7.58, "lowest_empty": -4.12}}}, "runs_below": "They are those on the slab with its adsorbate, and any that ran out of memory. The references' had like inputs, and are left out with their warnings. The first steps were stopped after six on purpose, which the DFT code can call a failure.", "run_times": ["relaxations with a learned potential, and not DFT (66 atoms): 6 s on one shared H100.", "search for poses with the learned potential PET-MAD-S 1.6.0 and D3 (66 atoms): 574 s on 16 vCPUs (AMD EPYC).", "r²SCAN+rVV10 first steps from several poses in the DFT code, 2 runs (66 atoms): 361 to 611 s each on 8 vCPUs (AMD EPYC).", "r²SCAN+rVV10 relaxation, 3 runs (66 atoms): 174 to 422 s each on 8 vCPUs (AMD EPYC, Intel Xeon).", "r²SCAN+rVV10 single point (66 atoms): 464 s on 8 vCPUs (AMD EPYC).", "rev-vdW-DF2 relaxation (66 atoms): 208 s on 8 vCPUs (Intel Xeon).", "rev-vdW-DF2 single point (66 atoms): 236 s on 8 vCPUs (Intel Xeon).", "vdW-DF2 relaxation (66 atoms): 96 s on 8 vCPUs (AMD EPYC).", "vdW-DF2 single point (66 atoms): 162 s on 8 vCPUs (Intel Xeon).", "RPBE relaxation (66 atoms): 108 s on 8 vCPUs (Intel Xeon).", "RPBE single point (66 atoms): 127 s on 8 vCPUs (AMD EPYC)."]}